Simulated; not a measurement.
{"material": "amorphous SiO₂/largely crystalline HfO₂ with an oxide layer of La, at 3.6×10¹⁴ cations/cm²", "family": "thinner and thicker dipole layers between amorphous silica and largely crystalline hafnia", "design": {"dopant": "La", "codopant": null, "share": 50, "cations": 4}, "added_cations_1e14_per_cm2": {"La": 3.63}, "method": "Learned potentials made this structure. NEP89 quenched the two films, and PET-MAD relaxed them, and then, with every mass set to 25 u, melted the middle of the stack at 5000 K, held it at 3200 K for 4.5 ps, cooled it to 1400 K in 9 ps and then to 100 K, and relaxed it. r²SCAN at 500 eV (PAW, Γ point, dipole correction) then relaxed it for up to 12 steps, towards 0.12 eV/Å. Atoms tagged 0 stayed where the potentials put them, and those tagged 2 moved as one body. The undoped stacks' and crystalline oxides' values were calculated beforehand in the DFT code, with the same PAW files. A threshold shift is the vacuum step of a blank, which is the same stack with a layer of HfO₂, less this stack's. The blank's layer has as many cations as this one. What HSE06 adds to the blank is taken from a blank with eight. No cell was tested for whether bonds still join the silica to the hafnia.", "check_against_measurements": "At this dose the method failed its check. With La, Al and Y, mean shifts from the blank were 0.165 V off, where predicting no shift gives 0.166, though the three came out in the measured order. From the stack with no layer, which wasn't the check's zero, they were 0.05 V off. The measured values were interpolated or scaled from other doses, and the other elements and quantities are unchecked at this one. Measured with La alone, in other stacks: −55 mV for each 10¹⁴/cm² (Suarez-Segovia et al., IEEE Electron Device Letters), and −0.35 V from a cap of unknown dose (Sato et al., VLSI Symposium 2008).", "limits": "There is no silicon channel, gate metal or fixed charge, and the layer was put at the interface by hand. The potentials have no explicit long-range electrostatics. PET-MAD's energies favour large dipoles more than r²SCAN's do, so it probably exaggerates differences between layers. The slab's free faces can set its gap. The melt's height is fixed by an assumed volume for each oxide, which the added thickness mostly repeats.", "note": "This is one small glass. Its step scatters from glass to glass by 0.6 to 1.2 V, depending on the layer, so only the mean of many is a prediction. A state's shares are as the DFT code divides it among the atoms, and another division would give other shares.", "zero_of_the_shifts": "The blank only adds HfO₂ to HfO₂, which should shift nothing, yet its vacuum step lies 0.21 ± 0.05 V from that of the stack with no layer, for an unknown cause. So the zero of these shifts is unsure by about that much, and those from the blank were mostly more negative than the measured ones.", "threshold_shift_of_all_cells_V": {"mean": -0.358, "standard_error": 0.069, "cells": 128, "mean_from_the_stack_with_no_layer": -0.145}, "r2SCAN": {"vacuum_step_hafnia_less_silica_eV": -1.007, "slab_gap_eV": 4.443, "highest_filled_state_shares": {"Si": 0.0, "O": 0.94, "Hf": 0.05, "La": 0.0}, "lowest_empty_state_shares": {"Si": 0.0, "O": 0.46, "Hf": 0.54, "La": 0.0}, "threshold_shift_V": -0.705, "largest_force_left_eV_per_angstrom": 0.087, "dopants": {"La": {"effective_coordination_number": 4.96, "oxygen_bond_angstrom": 2.41, "share_of_its_oxygens_on_Si": 0.58, "share_of_its_oxygens_on_Hf": 0.53}}, "Si_O_Si_bridges": 45, "oxygens_on_one_Si": 7, "O_O_bonds": 0}, "structure_from_the_learned_potentials": {"cell_angstrom": [10.5, 10.5, 29.0], "elements": "Si O Si O O O O Si Si Si O Si Si O O O O O Si O O O Si Si O O Si O O Si Si O Si O O O O O Si O O Si O O O O O Si Si O O O O Si Si O O O O O O Si Si O O O O Si O Si O O O Hf Hf O Hf Hf O Hf Hf O O O O O O O O O Hf Hf Hf O O O O O O O Hf Hf Hf Hf O O O O Hf O O O Hf O O Hf O O O O O Hf O O O O O Hf O O O O Hf O Hf Hf Hf Hf O O O O O Hf La O O O La La O La O O", "tags": "1111100100001101100111010101011000010011100001010010110000011100101110112221112112112111112221111212111212121111121222121121221211121111121112211111111111", "positions_angstrom": [[6.761, 6.628, 10.379], [2.23, 6.063, 13.419], [0.59, 3.637, 10.806], [3.983, 4.218, 13.211], [7.417, 0.408, 10.416], [4.228, 0.771, 6.388], [3.615, 0.023, 8.742], [9.944, 6.332, 10.443], [8.544, 1.323, 6.504], [1.654, 8.799, 7.008], [7.317, 7.693, 6.485], [6.32, 3.353, 6.54], [7.228, 3.735, 11.734], [7.264, 3.254, 10.181], [10.498, 6.438, 8.929], [6.673, 5.288, 11.52], [8.462, 6.874, 10.738], [3.289, 8.769, 6.839], [4.272, 9.977, 7.357], [6.534, 7.858, 11.644], [10.277, 2.276, 11.081], [8.302, 3.916, 12.903], [1.027, 1.058, 6.219], [5.785, 2.94, 9.527], [3.034, 5.487, 8.405], [5.166, 1.629, 10.282], [7.544, 6.204, 7.128], [0.346, 6.978, 11.656], [8.376, 9.32, 8.368], [2.791, 4.892, 12.406], [6.216, 0.966, 11.327], [3.107, 3.1, 7.514], [0.102, 6.146, 7.349], [7.594, 2.522, 5.955], [7.888, 10.376, 6.088], [5.653, 10.321, 12.319], [9.104, 5.886, 6.821], [1.35, 9.315, 8.55], [1.376, 10.127, 13.726], [9.854, 10.401, 10.164], [9.928, 4.746, 10.768], [2.081, 4.222, 8.049], [1.308, 1.248, 7.825], [0.946, 4.78, 7.042], [2.177, 1.953, 5.441], [1.586, 3.837, 12.078], [8.712, 1.345, 8.148], [5.928, 8.759, 12.87], [7.343, 9.203, 7.088], [6.665, 4.953, 6.547], [6.477, 2.297, 12.333], [1.139, 9.95, 5.961], [4.679, 8.083, 13.587], [4.028, 5.568, 9.718], [8.544, 0.18, 9.272], [5.803, 9.532, 7.48], [6.145, 2.661, 8.018], [0.892, 7.412, 6.7], [7.179, 6.339, 8.706], [0.269, 0.252, 12.661], [1.407, 3.651, 9.419], [0.295, 0.753, 11.143], [2.012, 0.276, 8.936], [4.918, 3.121, 5.703], [3.075, 5.656, 11.022], [10.025, 1.533, 5.859], [1.777, 0.699, 10.468], [1.001, 7.126, 13.152], [4.752, 4.119, 9.763], [3.613, 2.255, 6.214], [5.131, 6.716, 9.884], [7.092, 8.83, 14.094], [2.021, 9.694, 21.71], [9.027, 8.023, 22.84], [0.288, 5.586, 21.232], [2.274, 2.913, 18.57], [9.056, 2.691, 20.688], [0.392, 2.484, 18.043], [9.036, 4.597, 21.738], [5.673, 1.881, 16.92], [5.521, 7.543, 18.791], [7.277, 6.778, 22.968], [6.411, 5.851, 14.955], [7.301, 1.05, 20.376], [5.525, 1.631, 22.414], [0.145, 7.401, 17.12], [0.274, 6.372, 19.398], [6.3, 1.45, 15.033], [7.24, 8.657, 19.039], [9.755, 9.188, 18.857], [3.768, 0.296, 22.247], [7.269, 0.295, 22.259], [5.524, 8.031, 22.834], [4.018, 0.7, 17.035], [3.8, 3.732, 20.302], [9.162, 5.362, 17.726], [7.948, 7.435, 16.765], [3.779, 9.218, 23.55], [8.792, 10.161, 16.666], [9.027, 1.627, 22.43], [8.171, 10.491, 18.781], [10.485, 5.52, 16.244], [0.226, 9.47, 16.973], [3.788, 5.59, 21.23], [4.22, 3.341, 16.227], [2.026, 1.631, 22.412], [5.306, 5.668, 17.425], [2.016, 7.124, 21.034], [7.266, 5.331, 16.796], [3.578, 1.096, 20.312], [9.058, 1.916, 18.68], [7.238, 3.324, 16.65], [2.021, 2.732, 20.723], [5.538, 4.604, 21.727], [7.208, 6.114, 19.206], [0.266, 0.293, 22.257], [5.518, 7.123, 21.028], [3.777, 6.776, 22.971], [8.797, 4.96, 15.252], [0.273, 9.213, 23.559], [5.323, 2.903, 18.627], [7.027, 9.107, 16.147], [7.267, 9.216, 23.559], [5.356, 8.227, 16.772], [2.037, 4.601, 21.729], [0.278, 6.772, 22.977], [7.322, 3.633, 20.318], [7.292, 5.588, 21.23], [0.246, 3.719, 19.986], [2.074, 8.846, 17.787], [3.699, 6.094, 19.241], [5.526, 9.696, 21.698], [3.114, 10.484, 18.536], [0.17, 3.422, 16.331], [3.812, 4.219, 17.996], [8.95, 7.26, 18.76], [5.579, 2.769, 20.665], [2.023, 8.026, 22.839], [4.142, 8.895, 19.204], [1.117, 0.653, 17.774], [0.384, 1.32, 20.487], [9.03, 7.12, 21.032], [9.021, 9.69, 21.713], [1.961, 7.067, 18.648], [8.091, 6.355, 13.471], [10.447, 6.711, 14.319], [2.162, 5.604, 17.18], [1.65, 8.585, 13.261], [4.31, 6.532, 15.176], [8.455, 2.61, 14.913], [2.675, 0.545, 13.746], [4.271, 2.052, 14.001], [6.587, 0.21, 17.564], [0.611, 10.024, 15.129]]}, "structure_after_r2SCAN": {"cell_angstrom": [10.5, 10.5, 29.0], "elements": "Si O Si O O O O Si Si Si O Si Si O O O O O Si O O O Si Si O O Si O O Si Si O Si O O O O O Si O O Si O O O O O Si Si O O O O Si Si O O O O O O Si Si O O O O Si O Si O O O Hf Hf O Hf Hf O Hf Hf O O O O O O O O O Hf Hf Hf O O O O O O O Hf Hf Hf Hf O O O O Hf O O O Hf O O Hf O O O O O Hf O O O O O Hf O O O O Hf O Hf Hf Hf Hf O O O O O Hf La O O O La La O La O O", "tags": "1111100100001101100111010101011000010011100001010010110000011100101110112221112112112111112221111212111212121111121222121121221211121111121112211111111111", "positions_angstrom": [[6.742, 6.674, 10.34], [2.123, 6.101, 13.358], [0.657, 3.651, 10.828], [4.041, 4.438, 13.188], [7.424, 0.466, 10.406], [4.228, 0.771, 6.388], [3.615, 0.023, 8.742], [9.969, 6.381, 10.446], [8.544, 1.323, 6.504], [1.654, 8.799, 7.008], [7.317, 7.693, 6.485], [6.32, 3.353, 6.54], [7.187, 3.825, 11.69], [7.26, 3.355, 10.136], [10.498, 6.438, 8.929], [6.601, 5.364, 11.496], [8.46, 6.838, 10.725], [3.289, 8.769, 6.839], [4.272, 9.977, 7.357], [6.552, 7.975, 11.491], [10.296, 2.315, 11.089], [8.3, 3.997, 12.812], [1.027, 1.058, 6.219], [5.778, 3.006, 9.508], [3.034, 5.487, 8.405], [5.155, 1.681, 10.225], [7.544, 6.204, 7.128], [0.35, 7.176, 11.576], [8.376, 9.32, 8.368], [2.8, 4.983, 12.364], [6.196, 1.034, 11.276], [3.107, 3.1, 7.514], [0.102, 6.146, 7.349], [7.594, 2.522, 5.955], [7.888, 10.376, 6.088], [5.595, 10.39, 12.232], [9.104, 5.886, 6.821], [1.35, 9.315, 8.55], [1.419, 10.208, 13.619], [9.862, 10.419, 10.138], [10.073, 4.827, 10.882], [2.081, 4.222, 8.049], [1.308, 1.248, 7.825], [0.946, 4.78, 7.042], [2.177, 1.953, 5.441], [1.723, 3.785, 12.061], [8.712, 1.345, 8.148], [5.884, 8.823, 12.723], [7.343, 9.203, 7.088], [6.665, 4.953, 6.547], [6.433, 2.386, 12.259], [1.139, 9.95, 5.961], [4.636, 8.089, 13.368], [4.018, 5.621, 9.701], [8.544, 0.18, 9.272], [5.803, 9.532, 7.48], [6.145, 2.661, 8.018], [0.892, 7.412, 6.7], [7.179, 6.339, 8.706], [0.235, 0.227, 12.597], [1.416, 3.642, 9.412], [0.294, 0.782, 11.108], [2.012, 0.276, 8.936], [4.918, 3.121, 5.703], [3.032, 5.75, 10.976], [10.025, 1.533, 5.859], [1.78, 0.73, 10.455], [0.99, 7.259, 13.072], [4.73, 4.164, 9.777], [3.613, 2.255, 6.214], [5.116, 6.77, 9.825], [7.033, 8.911, 13.947], [1.956, 9.89, 21.508], [8.962, 8.218, 22.639], [0.223, 5.782, 21.03], [2.222, 3.116, 18.386], [8.985, 2.889, 20.492], [0.343, 2.665, 17.881], [8.971, 4.792, 21.536], [5.641, 2.053, 16.759], [5.465, 7.729, 18.592], [7.213, 6.973, 22.767], [6.403, 5.93, 14.812], [7.234, 1.241, 20.18], [5.46, 1.826, 22.213], [0.123, 7.585, 16.958], [0.227, 6.553, 19.208], [6.272, 1.583, 14.891], [7.188, 8.832, 18.825], [9.697, 9.375, 18.696], [3.703, 0.491, 22.046], [7.204, 0.49, 22.057], [5.459, 8.227, 22.632], [3.963, 0.888, 16.817], [3.738, 3.931, 20.12], [9.147, 5.533, 17.568], [7.923, 7.598, 16.574], [3.714, 9.413, 23.349], [8.757, 10.344, 16.486], [8.963, 1.822, 22.229], [8.11, 10.674, 18.603], [10.47, 5.696, 16.09], [0.186, 9.653, 16.838], [3.723, 5.785, 21.029], [4.192, 3.521, 16.048], [1.962, 1.826, 22.211], [5.264, 5.824, 17.252], [1.951, 7.319, 20.832], [7.241, 5.483, 16.659], [3.519, 1.298, 20.115], [9.0, 2.096, 18.49], [7.196, 3.481, 16.538], [1.964, 2.932, 20.535], [5.473, 4.799, 21.526], [7.161, 6.29, 18.996], [0.202, 0.488, 22.056], [5.453, 7.318, 20.826], [3.712, 6.971, 22.77], [8.785, 5.108, 15.127], [0.208, 9.408, 23.357], [5.249, 3.066, 18.456], [6.982, 9.266, 15.985], [7.202, 9.411, 23.357], [5.32, 8.383, 16.585], [1.972, 4.796, 21.527], [0.213, 6.967, 22.776], [7.255, 3.829, 20.119], [7.228, 5.783, 21.028], [0.183, 3.909, 19.798], [2.017, 9.05, 17.679], [3.64, 6.293, 19.041], [5.461, 9.891, 21.497], [3.081, 10.687, 18.34], [0.148, 3.573, 16.154], [3.766, 4.392, 17.81], [8.904, 7.445, 18.57], [5.514, 2.963, 20.481], [1.958, 8.222, 22.637], [4.147, 9.134, 19.001], [1.071, 0.851, 17.6], [0.319, 1.518, 20.291], [8.965, 7.315, 20.831], [8.956, 9.886, 21.511], [1.902, 7.245, 18.451], [8.082, 6.504, 13.372], [10.399, 6.912, 14.217], [2.128, 5.786, 16.958], [1.744, 8.661, 13.215], [4.28, 6.56, 14.996], [8.468, 2.747, 14.829], [2.675, 0.668, 13.538], [4.23, 2.192, 13.881], [6.54, 0.382, 17.391], [0.685, 10.164, 15.031]]}, "run_times": ["melt and quench of 2 cells with the learned potential PET-MAD, 64 runs (154 atoms): 1,943 to 4,357 s each on 4 vCPUs (AMD EPYC, Intel Xeon).", "r²SCAN relaxation, 128 runs (154 atoms): 103 to 865 s each on 16 vCPUs (AMD EPYC, Intel Xeon).", "HSE06 single point, 4 runs (154 atoms): 361 to 417 s each on 16 vCPUs (AMD EPYC)."]}